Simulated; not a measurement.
{"property": "core-level binding energies and their shifts (XPS)", "surface": "amorphous HfO₂ with 6.7 F per nm²", "species": "HCl (hydrogen chloride), after a reaction on the surface. It is split into Cl (bonded to the surface's Hf) and H (bonded to the surface's O). Within the adsorbate 1 Cl–H bond opened.", "structure_from": "r²SCAN+rVV10 in our DFT code relaxed it, after a search with a learned potential. That search was for the whole adsorbate and met this product on the way, so other products may lie lower, and the barrier to it wasn't calculated. In that functional it lies at -1.43 eV from the clean slab and the free adsorbate.", "series": ["Core levels of the products of the adsorption of the hydrides of Si, P, S and Cl on amorphous HfO₂ with 6.7 F per nm², changing the element", "Core levels of the products of the adsorption of the hydrogen halides on amorphous HfO₂ with 6.7 F per nm², changing the halogen", "Core levels of the products of the adsorption of chlorinating gases on amorphous HfO₂ with 6.7 F per nm², changing the gas", "Core levels of the products of the adsorption of HCl on amorphous HfO₂, changing how the surface is ended"], "slab": "The slab was cut from a glass that the learned potential PET-MAD-S 1.6 quenched from the melt, and that r²SCAN+rVV10 relaxed to zero stress. Its lower part is held, and carries three split water molecules. That potential placed the water, and annealed the slab, and r²SCAN+rVV10 then chose among several forms. The top's F atoms took the places of the hydroxyls from four split water molecules. Here its cell has 55 O, 28 Hf, 8 F, 7 H and Cl in all, on 1.19 nm², which makes 0.84 of the added species per nm². This is one patch of 1.2 nm² of one glass, whose sites differ from each other and from other patches'. The clean face is metastable, as a rearranged form of a slab of 97 atoms lies about 0.3 eV lower in r²SCAN+rVV10.", "definition": "A binding energy is the energy that takes one electron out of that atom's core shell, with the other electrons relaxed and the nuclei held, as in the main line of an X-ray photoelectron spectrum (XPS). It counts from the clean face's vacuum level, with the substrate's own lines held where they are on the clean face, as spectra are aligned in practice. A measured spectrum counts from the sample's Fermi level, and so lies several eV lower, so it's the distances between the lines here, the substrate's included, that compare with one. A shift is this line less the other, so that a positive one is a higher binding energy. Its initial-state part is the change in the depth of the shell's Kohn–Sham level without a hole, and its final-state part is the rest, which is negative where the hole is better screened. Satellites, multiplets and vibrations are left out.", "method": "Plane-wave PAW DFT in VASP 6.6.1, in r²SCAN, HSE06 and PBEsol, all on that one structure, with a cutoff of 450 eV, real-space projectors, Gaussian smearing of 0.05 eV, the Γ point, and the Coulomb kernel cut off across the vacuum. The PAW files are O, Hf_sv_GW, F, H and Cl_GW. Each energy is the difference of two self-consistent total energies, with and without the hole (ΔSCF). The hole is spherical and has no spin, and the rest of the core is frozen. The runs have no spin. The electron leaves the slab. Our own classical correction turns the thin slab, with a hole in every cell, into a thick solid with one hole. It treats the hole as a charge in a layered dielectric (after Komsa and Pasquarello, Phys. Rev. Lett. 110, 095505, 2013), whose permittivity is the slab's own answer to a field in r²SCAN. With a hole the bands' fillings are held, with few or no empty bands, so VASP's warnings of too few bands and of their order are expected. The energy is minimised until a step gains under 3 meV, or for at most 16 steps (twice, if those still gain over 30), in PBEsol from the ground state's orbitals, and then in each other functional from the last one's. That aims at the state which grows out of the ground state, though where the hole pulls an empty level down, electrons can drift into it. Charges are Bader's, from critic2, and count the hole's own. They're only a rough guide to a shift, since a hole makes its atom's basin swell, and the border between two atoms of one element moves easily. So a species' gain of Bader electrons overstates what the hole draws from the slab, most of all where its atom is bonded to the surface. A bond here is a distance within about 0.4 Å of the sum of two covalent radii.", "scale": "The calculation gives only differences, so each functional is made to match one measured line of each element, which no shift depends on: Cl 2p3/2 at 207.39 eV in HCl gas (as given by Beach, 1985); Hf 4f7/2 at 14.2 eV from the Fermi level in hafnium (as given by the X-Ray Data Booklet), with HSE06 made to match r²SCAN on HfCl4 gas instead; O 1s at 539.9 eV in H2O gas (as given by Ozaki et al., 2016). ", "known_errors": "Our lab check was on OH, water and small molecules on oxides, half of them on TiO₂. r²SCAN missed 14 measured shifts between two lines of one element in one sample by 0.30 eV on average, or 11% of their mean size (HSE06 by 0.31 eV and PBEsol by 0.29 eV), and by 1.1 at most, and had the right sign in 14 of the 14 of 0.2 eV or more. It missed 4 distances between lines of unlike elements by 0.34 eV on average, or 0.16% (HSE06 by 0.26 eV and PBEsol by 0.53 eV), and by 0.5 at most. That met our own marks. It had no case like this one, with such a species on this sort of substrate, so these values' errors may be larger. A transition metal's own line in a compound is less sure: r²SCAN missed 6 measured shifts of Ti, Cr, Fe and Co between gases by 0.45 eV on average, or 18% (HSE06 by 0.30 eV). The scale of Hf is set in a metallic crystal, and carries over to other materials less well. On such scales r²SCAN's binding energies of gases were off from measurements by -0.1 to +0.1 eV for Sn, -1.2 to -0.3 eV for Ti, -1.1 to -0.3 eV for Cr, +0.3 to +0.4 eV for Fe and +0.2 to +0.9 eV for Co (at most 0.3%), and no other element was tested. A distance between such a line and another element's has that error too, and shifts between like compounds should be surer. On the molecules by which we chose the PAW files, r²SCAN's shifts differed on average from those of all-electron PySCF, whose whole core relaxes, by 0.09 eV for Cl (3%; 7 molecules; 0.03 eV in the final-state part alone), 0.04 eV for Hf (2%; 3 molecules; 0.25 eV in the final-state part alone) and 0.03 eV for O (2%; 8 molecules; 0.05 eV in the final-state part alone). In tests on a few insulators and semiconductors, a line moved by 0.03 eV on average and 0.16 at most with the holes twice as far apart, at the same coverage (21 holes, in PBEsol); by 0.03 eV on average and 0.10 at most with a thicker slab (9 holes, in PBEsol); by 0.01 eV on average and 0.08 at most with a finer k-mesh (15 holes, in PBEsol); by 0.03 eV on average and 0.13 at most with a cutoff of 600 eV and exact projectors (9 holes, in r²SCAN). Between our thin slabs of one compound, the distance of the substrate's own lines from each other varies by up to about 0.4 eV (0.7 in SrTiO₃). No shift of a surface species from a free molecule was checked against measurements, and such a one also has the error of the face's vacuum level. The lines are for this coverage, and include the field of the species in the other cells. In three PBEsol tests outside metals, a quarter of the coverage moved a line by 0.14 to 0.37 eV, or 14 to 27% of the species' change to the vacuum level. A line also depends on its structure: bonds 0.02 Å shorter moved one molecule's Hf 4f by 0.22 eV.", "substrate": {"about": "Its own lines are of a hole on one atom near the clean slab's middle, which is only 7 Å under its outermost atoms, moved by their initial-state shifts to the mean of that element's atoms there.", "binding_energy_eV": {"Hf 4f7/2": {"r²SCAN": 21.88, "HSE06": 21.89, "PBEsol": 21.55}, "O 1s": {"r²SCAN": 535.63, "HSE06": 535.63, "PBEsol": 535.78}}, "standard_deviation_of_those_atoms'_levels_in_r²SCAN_eV": {"Hf": 0.26, "O": 0.31}, "electronic_permittivity_in_the_slab's_middle_in_r²SCAN": 4.3, "change_of_the_vacuum_level_from_the_clean_face's_in_r²SCAN_eV": 0.39}, "lines": [{"line": "Cl 2p3/2", "atom": "Cl1", "which_is": "Cl, bonded to Hf of the surface", "atoms_like_it_with_itself": 1, "bond_lengths_ang": {"surface Hf": [2.44]}, "height_over_the_clean_face's_outermost_heavy_atom_ang": -1.2, "binding_energy_eV": {"r²SCAN": 203.35, "HSE06": 203.36, "PBEsol": 203.39}, "shifts": [{"from": "free HCl's Cl bonded to H", "eV": {"r²SCAN": -4.04, "HSE06": -4.03, "PBEsol": -4.0}, "initial-state_part_in_r²SCAN_eV": -1.53, "final-state_part_in_r²SCAN_eV": -2.51}], "in_r²SCAN": {"bader_charge_without_and_with_the_hole_e": [-0.7, 0.07], "species'_gain_of_bader_electrons_with_the_hole": 0.23, "correction_for_the_hole's_images_already_included_eV": 2.61}}, {"line": "Hf 4f7/2", "atom": "Hf2", "which_is": "surface Hf bonded to 5 O and F, and to Cl of the species", "atoms_like_it_with_itself": 1, "bond_lengths_ang": {"O": [2.05, 2.08, 2.12, 2.16, 2.73], "F": [2.13], "species Cl": [2.44]}, "height_over_the_clean_face's_outermost_heavy_atom_ang": -3.2, "binding_energy_eV": {"r²SCAN": 22.4, "HSE06": 22.41, "PBEsol": 22.01}, "shifts": [{"from": "the substrate's own line", "eV": {"r²SCAN": 0.51, "HSE06": 0.53, "PBEsol": 0.46}, "initial-state_part_in_r²SCAN_eV": 0.44, "final-state_part_in_r²SCAN_eV": 0.07}], "in_r²SCAN": {"bader_charge_without_and_with_the_hole_e": [2.64, 2.75], "correction_for_the_hole's_images_already_included_eV": 2.37}}, {"line": "O 1s", "atom": "O3", "which_is": "surface O bonded to H and 3 Hf", "atoms_like_it_with_itself": 1, "bond_lengths_ang": {"H": [0.97], "Hf": [2.21, 2.34, 2.42]}, "height_over_the_clean_face's_outermost_heavy_atom_ang": -3.3, "binding_energy_eV": {"r²SCAN": 538.01, "HSE06": 538.02, "PBEsol": 537.98}, "shifts": [{"from": "the substrate's own line", "eV": {"r²SCAN": 2.38, "HSE06": 2.39, "PBEsol": 2.2}, "initial-state_part_in_r²SCAN_eV": 1.37, "final-state_part_in_r²SCAN_eV": 1.01}], "in_r²SCAN": {"bader_charge_without_and_with_the_hole_e": [-1.38, -0.88], "correction_for_the_hole's_images_already_included_eV": 2.34}}], "agreement_of_the_functionals": {"shifts_whose_sign_they_agree_on": 3, "shifts_whose_sign_they_disagree_on": 0, "their_mean_span": "0.10 eV, or 4% of the shifts' mean size"}, "clean_face's_top_atoms'_binding_energies_in_r²SCAN_eV": ["Hf bonded to 5 O and F, 3.2 Å deep: 22.53", "O bonded to 3 Hf, 2.7 Å deep: 535.73", "Hf bonded to 6 O and F, 3.5 Å deep: 22.35", "Hf bonded to 5 F and O, 1.8 Å deep: 23.44", "Hf bonded to 3 O and 4 F, 2.7 Å deep: 22.87", "Hf bonded to 4 O and 2 F, 3.4 Å deep: 22.77"], "structure": {"about": "In Å, with z along the outward normal. The atoms with lines are numbered, and the rest of the species and the slab's nearest atoms follow.", "cell_ang": [[11.045, 0.0, 0.0], [-0.301, 10.819, 0.0], [0.0, 0.0, 23.0]], "atoms": ["Cl1 0.00 0.00 0.00", "Hf2 -0.79 -1.08 -2.04", "O3 3.84 -0.34 -2.16", "H 3.76 -0.52 -1.21", "O 0.18 0.31 -3.20", "O -1.58 -1.87 -3.79", "O 1.19 -1.83 -2.20", "F -2.54 -1.40 -0.86", "O -2.24 0.46 -2.46", "Hf 2.06 -0.44 -3.46", "Hf 4.37 1.93 -2.28", "Hf 5.04 -2.36 -2.76", "F 5.70 -1.54 -0.86", "F 5.26 1.10 -0.56", "O 2.43 1.65 -3.14", "O 3.19 -2.40 -3.68", "O -0.41 -3.74 -2.48", "O 3.49 0.01 -4.97", "O -4.87 1.23 -2.90", "O -4.24 -1.32 -2.95", "Hf -3.99 0.08 -1.52", "Hf -1.23 1.71 -3.82", "O 3.70 -3.73 -1.56"]}, "run_times": ["the ground state of a slab in VASP, in PBEsol and then r²SCAN and then HSE06, with its answer to a field (99 atoms): 2,188 s on 16 vCPUs (AMD EPYC).", "a core hole of a slab in VASP, in PBEsol and then r²SCAN and then HSE06, 3 runs (99 atoms): 850 to 1,657 s each on 16 vCPUs (AMD EPYC, Intel Xeon)."]}